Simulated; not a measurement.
{"formula": "BaGaON", "space_group": "Pca2_1", "property": "band gap under pressure", "method": {"name": "r²SCAN, from cells of slightly less and more volume with the shape and atoms relaxed, at 0 K", "program": "dft", "known_error": "In our tests of r²SCAN on nine mostly stiff crystals without moments, the gap's dE/d ln V was on average 1.0 eV from the measured one and its dE/dP 7 meV per GPa, though a soft crystal's error per GPa can be many times that."}, "notes": ["The remaining notes are on the crystal's structure and ground state.", "The gap in r²SCAN is typically 20 to 30% too narrow, by our tests."], "caution": "Some of these results are doubtful; see the notes after them.", "values": {"gap_slope_with_pressure_meV_per_GPa": null, "gap_slope_with_log_volume_eV": null, "least_direct_gap_slope_with_log_volume_eV": null, "hydrostatic_bulk_modulus_GPa": 92.3}, "structure": {"cell": {"a": 6.046, "b": 7.736, "c": 5.535}, "sites": [["Ba", "4a", 0.0428, 0.1783, 0], ["Ga", "4a", 0.0909, 0.5874, 0.0031], ["O", "4a", 0.0372, 0.8357, 0.0093], ["N", "4a", 0.1438, 0.5227, 0.6744]], "relaxed_in": "r²SCAN", "starting_structure": "a calculated one from the Open Quantum Materials Database"}, "ground_state": {"method": "r²SCAN", "program": "dft", "energy_above_hull_meV_per_atom": 68, "band_gap_eV": 2.25, "magnetic_order": "none"}, "notes_on_the_results": {"notes": ["With 2% less and more volume (steps of 0.02 in ln V), and the shape and atoms relaxed, the pressure changes by +1.94 and −1.76 GPa, which is a bulk modulus of 92.3 GPa. Each 1% of volume changes a by 0.32%, b by 0.46% and c by 0.22%.", "The r²SCAN gap changes by +22 meV when squeezed and by −8 meV when stretched. Those make no single slope. The squeezed side alone gives a dE/d ln V of −1.12 eV and the stretched side −0.42, and neither counts as a result.", "The least direct gap changes by +17 meV when squeezed and by −5 meV when stretched. Those make no single slope. The squeezed side alone gives a dE/d ln V of −0.84 eV and the stretched side −0.27, and neither counts as a result."]}, "run_times": {"this_property": ["r²SCAN relaxation in a fixed cell, 8 runs (16 atoms, 150 k-points): from 12 s (1 step) to 26 s (6 steps) on 16 vCPUs (AMD EPYC), summing to 2.4 min.", "r²SCAN single point with band energies, 3 runs (16 atoms, 36 k-points): from 29 s (bands at 47 k-points) to 32 s (bands at 48 k-points) on 4 vCPUs (AMD EPYC), summing to 91 s.", "Together these used 44 vCPU-minutes."]}}